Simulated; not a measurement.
{"formula": "Sc2AgSi2", "space_group": "P4/mbm", "property": "electric field gradients and quadrupole couplings", "method": {"name": "r²SCAN", "program": "dft", "known_error": "In our tests on 74 crystals, 83 quadrupole couplings of various elements lay typically 10% from the measured ones, and within 25% four times in five, though small ones can be far off."}, "notes": ["The gradients are for atoms at rest. Vzz is the tensor's principal value of largest size. A coupling is the size of eQVzz/h, for the isotope's tabulated quadrupole moment Q (Stone, IAEA, INDC(NDS)-0833, 2021)."], "caution": "Some of these results are doubtful; see the notes after them.", "structure": {"cell": {"a": 6.66, "c": 4.013}, "sites": [["Sc", "4g", 0.1736, 0.6736, 0], ["Ag", "2b", 0, 0, 0.5], ["Si", "4h", 0.3757, 0.8757, 0.5]], "relaxed_in": "r²SCAN", "starting_structure": "a calculated one from the Alexandria database"}, "values": {"sites": {"Sc": {"Vzz_1e21_V_per_m2": -2.11, "asymmetry": 0.93, "Vzz_axis": "at right angles to c", "isotope": "45Sc", "quadrupole_coupling_size_MHz": 11.2, "highest_NQR_line_MHz": 2.18}, "Ag": {"Vzz_1e21_V_per_m2": -0.45, "asymmetry": 0.0}, "Si": {"Vzz_1e21_V_per_m2": -3.36, "asymmetry": 0.27}}}, "ground_state": {"method": "r²SCAN", "program": "dft", "energy_above_hull_meV_per_atom": 34, "magnetic_order": "none"}, "notes_on_the_results": {"notes": ["At Ag and Si, a coarser mesh of k-points may change the gradient by up to a quarter, or by 0.04 × 10²¹ V/m² where it is small.", "Where the asymmetry is near 1, Vzz's sign and axis say little."]}, "run_times": {"this_property": ["r²SCAN single point with electric field gradients (10 atoms, 2,268 k-points): 11 s on 16 vCPUs (AMD EPYC).", "r²SCAN single point with electric field gradients (10 atoms, 1,024 k-points): 23 s on 4 vCPUs (AMD EPYC).", "Together these used 4.5 vCPU-minutes."]}}